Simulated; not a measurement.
{"formula": "Sr2BiNbO6", "space_group": "P4mm", "property": "spin–orbit splittings at the band edges", "method": {"name": "r²SCAN with spin–orbit coupling", "program": "dft", "known_error": "In our tests on 11 semiconductors with no atom heavier than tellurium, r²SCAN's split-off energies were typically 5% under the measured ones (in Carrier and Wei, arXiv:cond-mat/0403409), while its gaps are usually too narrow, and its spin splittings have had only one test against measurement (Sakano et al., arXiv:1205.3005)."}, "notes": ["The bands, and so the gap, were made self-consistent with spin–orbit coupling, with no atom moved.", "Coordinates of k are in the reciprocal axes of the conventional cell.", "The remaining notes are on the crystal's structure and ground state.", "With spin–orbit coupling a gap in r²SCAN is usually too narrow, so it needn't be nearer the real one than the gap without."], "structure": {"cell": {"a": 5.82, "c": 4.813}, "sites": [["Sr", "2c", 0.5, 0, 0], ["Bi", "1a", 0, 0, 0.4258], ["Nb", "1b", 0.5, 0.5, 0.4224], ["O", "1a", 0, 0, 0.8746], ["O", "1b", 0.5, 0.5, 0.8048], ["O", "4d", 0.2725, 0.2725, 0.3076]], "relaxed_in": "r²SCAN", "starting_structure": "a calculated one from the Alexandria database"}, "values": {"r²SCAN_gap_without_the_coupling_eV": 2.48, "r²SCAN_gap_with_the_coupling_eV": 1.94, "valence_top_at": "A", "conduction_bottom_at": "near k = (0.02, 0, 0.5)", "valence_spin_splitting_meV": 0, "valence_spin_splitting_coefficient_α_eV_Å": "under 0.05", "conduction_spin_splitting_meV": 7, "conduction_spin_splitting_coefficient_α_eV_Å": 0.16}, "ground_state": {"method": "r²SCAN", "program": "dft", "energy_above_hull_meV_per_atom": 120, "magnetic_order": "none"}, "notes_on_the_results": {"notes": ["Without the coupling, neither edge is a threefold level that lies clear of the other bands, so no split-off energy is given.", "Spins at the valence edge: the band's two branches lie within 1 meV of each other. Near A they have no splitting that is linear in k, or one with a coefficient under 0.05 eV Å. The fit gives about 0.011, which is too small to be resolved here.", "Spins at the conduction edge: the band's two branches lie 7.3 meV apart. The edge lies 0.022 Å⁻¹ from Z, where time reversal makes them meet, and 1.8 meV lower than the band there. Near Z they part by 2αk, with a linear coefficient α of 0.16 eV Å across [0 0 1] and next to nothing along it. The spins circle round the point at right angles to k, in Rashba's pattern. Their component along any one axis makes up at most 50% of their squared length, with each direction of k weighted by its splitting squared. Rashba's pattern makes up 100% of the spins' squared length, with the same weights.", "The remaining notes are on the crystal's structure and ground state.", "Another structure of this formula, one from the Materials Project in space group Pn-3, lies 42 meV per atom below the crystal.", "Without spin–orbit coupling, a wide gap in r²SCAN of an oxide of Bi is typically within about 10% of the measured edge of absorption."]}, "run_times": {"this_property": ["r²SCAN+SOC single point with band energies (10 atoms, 54 k-points, with a search for the band edges over many further k-points): 40 s on 16 vCPUs (Intel Xeon)."]}}